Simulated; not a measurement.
{"formula": "Ru2Rh6Pt", "space_group": "C2/m", "property": "orbital make-up of the electronic states", "method": {"name": "r²SCAN, with Löwdin's projections of the states", "program": "our DFT code", "known_error": "In our tests on 61 crystals, our DFT code and VASP agreed within 0.05 eV on a centre and 1 point on a share nine times in ten, but another choice of orbitals often changes a share by 10 to 60% of itself, and typically moves a centre by 0.1 eV, or by 0.3 for an early metal's d and 0.7 for a metal's p."}, "notes": ["Our DFT code projects the states on free atoms' orbitals, made orthogonal by Löwdin's method, and our own script averages over energy, so counts and shares are approximate.", "A shell's centre is the mean energy of the middle 80% of its filled states, over all its element's atoms, and its marks are the means around their 10% and 90% points. Its count includes its share of the bonds, so a formally empty shell has one too.", "Energies are from the Fermi level, and states are counted down to −12 eV. A shell may have gaps between its marks, so its centre is a mean and needn't be a level. Weight in a distant band can pull a mark far out, and the centre too.", "Densities of states are of both spins, and are converged to about 5%, except beside narrow peaks and in dips. Those at the Fermi level are averaged over about 0.1 eV, so beside a steep edge they take in its tail.", "The rest of the states lies in shells that aren't named, such as most elements' outer s, or in no orbital, as between the atoms. Most metals' empty p shells aren't projected on, so their neighbours' counts and shares take in part of that weight.", "These states are calculated without spin–orbit coupling, which would split Pt 5d."], "structure": {"cell": {"a": 8.535, "b": 3.805, "c": 8.081, "beta": 108.47}, "sites": [["Ru", "4i", 0.3294, 0, 0.7731], ["Rh", "4i", 0.0012, 0, 0.6668], ["Rh", "4i", 0.3303, 0, 0.4459], ["Rh", "4i", 0.3327, 0, 0.1118], ["Pt", "2a", 0, 0, 0]], "relaxed_in": "r²SCAN", "starting_structure": "a calculated one from the Alexandria database"}, "values": {"filled_shells": {"Ru 4d": {"electrons_per_atom": 7.1, "centre_eV": -3.02, "lower_mark_eV": -5.8, "upper_mark_eV": -0.6}, "Rh 4d": {"electrons_per_atom": 8.1, "centre_eV": -3.19, "lower_mark_eV": -5.7, "upper_mark_eV": -0.8}, "Pt 5d": {"electrons_per_atom": 8.8, "centre_eV": -4.14, "lower_mark_eV": -6.1, "upper_mark_eV": -1.1}}, "states_at_the_fermi_level_per_eV_per_atom": 1.07, "mean_states_per_eV_per_atom_in_ranges_from_the_fermi_level": {"−1.5 to 0 eV": 1.18, "−0.3 to 0 eV": 1.04, "0 to 0.3 eV": 1.16, "0 to 1.5 eV": 1.13}, "shares_at_the_fermi_level_percent": {"Rh 4d": 64, "Ru 4d": 24, "Pt 5d": 7, "the rest": 5}, "states_at_the_fermi_level_per_eV_per_atom_of_its_element": {"Ru 4d": 1.14, "Rh 4d": 1.02, "Pt 5d": 0.72}}, "ground_state": {"method": "r²SCAN", "program": "our DFT code", "energy_above_hull_meV_per_atom": 23, "magnetic_order": "none"}, "notes_on_the_results": {"notes": ["Within 1.5 eV of the Fermi level the density of states, per eV and atom and averaged over about 0.1 eV, is highest (1.77) at +0.75 eV. Within 1.5 eV of the Fermi level it is lowest (0.25) at the upper end of that range."]}, "run_times": {"this_property": ["Our DFT code, r²SCAN single point with density of states (9 atoms, 11×11×11 k-mesh, 20×20×20 k-mesh for the density of states): 2.2 min on 16 vCPUs (AMD EPYC)."]}}